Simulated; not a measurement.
{"formula": "EuSi2O2N2", "space_group": "P1", "property": "Mössbauer parameters", "of": {"nucleus": "151Eu"}, "method": {"name": "r²SCAN", "program": "dft", "known_error": "In our tests its isomer shifts missed 26 measured ones by 1.3 mm/s on average, of a range of 14."}, "notes": ["The parameters are for atoms at rest. Velocities are for the γ ray of 21.54 keV. The coupling is eQVzz, for the ground level's tabulated quadrupole moment Q of +903 mb (Stone, IAEA, INDC(NDS)-0833, 2021). A site's number counts its element's sites in the structure's order.", "The isomer shift is against EuF₃, from the density at the nucleus by a straight line that is fitted to the measured shifts of 26 sites. It spreads the shifts of Eu(II) about half as widely again as they are measured. For Eu(III) it has held only in oxides and a fluoride. Beside Cl and Br, r²SCAN left that ion partly divalent, and its shift 4 mm/s too low. We haven't compared this nucleus's calculated couplings with measured ones.", "Spin–orbit coupling is left out, which can move the gradients at and beside Eu. In our tests it moved some heavy elements' by next to nothing, and Bi's in Bi₂Se₃ by over half.", "The gradients are those of the magnetic state, whose order, uneven filling of the orbitals or slight distortion can give a site a gradient or an asymmetry that the structure's symmetry forbids.", "The remaining notes are on the crystal's structure and ground state.", "r²SCAN can make the volume of a compound of divalent Eu 5% too small.", "r²SCAN puts europium's filled 4f states too high, so the real gap may be much wider than r²SCAN's.", "r²SCAN can choose the wrong magnetic order, or give one to a crystal that really has none."], "caution": "The crystal's structure or ground state is in some doubt; see the notes after the results.", "values": {"sites": {"Eu1": {"isomer_shift_mm_per_s": -13.0, "quadrupole_coupling_mm_per_s": -22.51, "Vzz_1e21_V_per_m2": -17.9, "asymmetry": 0.4, "Vzz_axis": "at 38° to its shortest bond (to O)"}, "Eu2": {"isomer_shift_mm_per_s": -13.2, "quadrupole_coupling_mm_per_s": -25.57, "Vzz_1e21_V_per_m2": -20.3, "asymmetry": 0.31, "Vzz_axis": "at 34° to its shortest bond (to O)"}, "Eu3": {"isomer_shift_mm_per_s": -13.2, "quadrupole_coupling_mm_per_s": -26.33, "Vzz_1e21_V_per_m2": -21.0, "asymmetry": 0.36, "Vzz_axis": "at 36° to its shortest bond (to O)"}, "Eu4": {"isomer_shift_mm_per_s": -13.0, "quadrupole_coupling_mm_per_s": -22.86, "Vzz_1e21_V_per_m2": -18.2, "asymmetry": 0.43, "Vzz_axis": "at 47° to its shortest bond (to O)"}}, "mean_isomer_shift_mm_per_s": -13.1}, "structure": {"cell": {"a": 7.087, "b": 7.249, "c": 7.259, "alpha": 88.76, "beta": 84.85, "gamma": 75.92}, "sites": [["Eu", "1a", 0, 0, 0], ["Eu", "1a", 0.0115, 0.0106, 0.5097], ["Eu", "1a", 0.4768, 0.1058, 0.2522], ["Eu", "1a", 0.49, 0.1154, 0.7603], ["Si", "1a", 0.1273, 0.4497, 0.9375], ["Si", "1a", 0.2167, 0.4541, 0.5251], ["Si", "1a", 0.3214, 0.6655, 0.1835], ["Si", "1a", 0.4088, 0.666, 0.7739], ["Si", "1a", 0.6247, 0.4597, 0.4364], ["Si", "1a", 0.7077, 0.4563, 0.0243], ["Si", "1a", 0.8278, 0.6564, 0.69], ["Si", "1a", 0.9117, 0.6594, 0.2754], ["O", "1a", 0.2124, 0.235, 0.0065], ["O", "1a", 0.2283, 0.2297, 0.514], ["O", "1a", 0.259, 0.8849, 0.2486], ["O", "1a", 0.2751, 0.8788, 0.7557], ["O", "1a", 0.6789, 0.2399, 0.5007], ["O", "1a", 0.6783, 0.2424, 0.0104], ["O", "1a", 0.8094, 0.8721, 0.758], ["O", "1a", 0.8081, 0.8835, 0.2683], ["N", "1a", 0.1119, 0.6164, 0.11], ["N", "1a", 0.2774, 0.4962, 0.7453], ["N", "1a", 0.3916, 0.5057, 0.3611], ["N", "1a", 0.493, 0.6256, 0.9934], ["N", "1a", 0.6143, 0.6196, 0.6159], ["N", "1a", 0.7703, 0.5031, 0.2432], ["N", "1a", 0.8944, 0.4907, 0.8647], ["N", "1a", 0.9963, 0.6099, 0.4949]], "relaxed_in": "r²SCAN", "starting_structure": "a calculated one from the Materials Project"}, "ground_state": {"method": "r²SCAN", "program": "dft", "energy_above_hull_meV_per_atom": 0, "magnetic_order": "ferromagnetic", "kind_of_order_is_decided_in_this_method": false}, "notes_on_the_results": {"notes": ["No hyperfine field is given, since in our tests at Eu and Gd its contact part was 3 to 8 times the whole measured field.", "The remaining notes are on the crystal's structure and ground state.", "The magnetic order is undecided, since the lowest states are too close to rank with confidence.", "The gap depends on the order: in r²SCAN and on the same k-points, another state, with opposed spins and no net moment, has a gap that is 0.13 eV wider."]}, "run_times": {"this_property": ["r²SCAN single point with electric field gradients (28 atoms, 140 k-points, spin-polarised): 2.1 min on 16 vCPUs (AMD EPYC)."]}}